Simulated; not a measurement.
{"formula": "In6SnCl8", "space_group": "R-3", "property": "electric field gradients and quadrupole couplings", "method": {"name": "r²SCAN+rVV10", "program": "dft", "known_error": "In our tests on 74 crystals, 83 quadrupole couplings of various elements lay typically 10% from the measured ones, and within 25% four times in five, though small ones can be far off."}, "notes": ["The gradients are for atoms at rest. Vzz is the tensor's principal value of largest size. A coupling is the size of eQVzz/h, for the isotope's tabulated quadrupole moment Q (Stone, IAEA, INDC(NDS)-0833, 2021). A site's number counts its element's sites in the structure's order.", "Spin–orbit coupling is left out, which can move the gradients at and beside In and Sn. In our tests it moved some heavy elements' by next to nothing, and Bi's in Bi₂Se₃ by over half.", "The remaining notes are on the crystal's structure and ground state.", "The gap of a halide in r²SCAN+rVV10 is typically 25 to 35% too narrow, by our tests."], "values": {"sites": {"In": {"Vzz_1e21_V_per_m2": -5.92, "asymmetry": 0.76, "isotope": "115In", "quadrupole_coupling_size_MHz": 110, "highest_NQR_line_MHz": 17.5}, "Sn": {"Vzz_1e21_V_per_m2": 0.9, "asymmetry": 0.0}, "Cl1": {"Vzz_1e21_V_per_m2": -5.69, "asymmetry": 0.0, "Vzz_axis": "along c", "isotope": "35Cl", "quadrupole_coupling_size_MHz": 11.2, "highest_NQR_line_MHz": 5.62}, "Cl2": {"Vzz_1e21_V_per_m2": 4.83, "asymmetry": 0.49, "Vzz_axis": "at 20° to its shortest bond (to Sn)", "isotope": "35Cl", "quadrupole_coupling_size_MHz": 9.54, "highest_NQR_line_MHz": 4.96}}}, "structure": {"cell": {"a": 9.559, "c": 17.748}, "sites": [["In", "18f", 0.0558, 0.3123, 0.2479], ["Sn", "3a", 0, 0, 0], ["Cl", "6c", 0, 0, 0.276], ["Cl", "18f", 0.0262, 0.7723, 0.9108]], "relaxed_in": "r²SCAN+rVV10", "starting_structure": "a calculated one from the Alexandria database"}, "ground_state": {"method": "r²SCAN+rVV10", "program": "dft", "energy_above_hull_meV_per_atom": 76, "magnetic_order": "none"}, "notes_on_the_results": {"notes": ["By Löwdin's projections, Cl1's p orbital along the axis of Vzz holds 1.90 electrons, and the two across it 1.76 each on average; Cl2's p orbital along the axis of Vzz holds 1.74 electrons, and the two across it 1.84 each on average. These counts move charge from anions to cations, so they compare only between sites with like neighbours, and to about 0.03 electron. In our tests an imbalance of under 0.2 electron followed the gradient poorly."]}, "run_times": {"this_property": ["r²SCAN+rVV10 single point with electric field gradients (15 atoms, 80 k-points): 12 s on 16 vCPUs (Intel Xeon).", "r²SCAN+rVV10 single point (15 atoms, 80 k-points): 7 s on 16 vCPUs (AMD EPYC).", "Together these used 5.1 vCPU-minutes."]}}